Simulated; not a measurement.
{"what": "The passage of one Pb atom through monolayer 1H-MoTe₂ with one Mo vacancy.", "series": ["Metals through monolayer 1H-MoTe₂ with one Mo vacancy (the metal changes)", "Pb through openings in monolayer 1H-MoTe₂ (the opening changes)", "Pb through sheets with one metal vacancy (the sheet changes)"], "method": "Plane-wave PAW DFT in our DFT code, with a smooth cutoff about 450 eV, Gaussian smearing of 0.01 eV, a dipole correction and a search for lower electronic states at each minimum and top. Structures, and every value that names no other method, are from r²SCAN+rVV10 on Γ alone, at its own lattice constant. The values of HSE06+rVV10, rev-vdW-DF2, RPBE are single points at those structures, and not their own minima or saddles. HSE06's rVV10 has our DFT code's own fitted damping. RPBE has no dispersion. Each value under energies includes the change that r²SCAN+rVV10 gave on a Γ-centred 3×3 k-mesh. The periodic cell is neutral, with one guest, and the sheet free-standing, with no substrate, metal film or field. Energies are static, with no zero-point or thermal terms, and with collinear spin and no spin–orbit coupling.", "search": "The learned potential PET-MAD-S 1.6 proposed the structures: it dropped the atom on up to ten spots of each face (or of one, where they're alike) and put it at 16 random places in the sheet, all within 2.6 Å of the defect's middle, and relaxed 2 ways through, of which 1 had its minima relaxed in DFT. The minima and tops given here were then relaxed in r²SCAN+rVV10, with every atom free and the cell fixed, the tops by a climbing elastic band. The atom was also dropped into the widest channel in r²SCAN+rVV10 itself. The path is the lowest over all those hops, which may be joined through copies by symmetry. Hops that looked far lower than the highest weren't climbed. No path was tried on which the atom stays behind in place of one of the sheet's, so a lower route may exist.", "lab_check": "The barriers are unchecked, as we found no measured one for a metal's passage through a known opening. Against related measurements, mostly on supported sheets or bulk crystals, r²SCAN+rVV10 missed two of our marks. Taking a top under the free atom's energy plus 0.3 eV as passable, it gave 4 of 5 reported outcomes (3 of them inferred with DFT's help), but not the only one that was blocked, Au at bilayer silica. For K on graphene it gave a binding 46% (0.46 eV) stronger, and a height just over 7% lower, than those on graphite, against marks of 25% and 7%. It met our marks on 6 bond lengths in graphene's holes (1.2% off on average; 4 are EXAFS fits of N-doped carbon powders) and on adatoms' sites and magnetism (5 of 6 right, but not Co's site).", "known_errors": "The search can miss a lower path or minimum. A second one, with other random starts and twice the effort, moved 5 of 58 random cases' barriers by over 0.1 eV: one down by 0.4 eV (53%), and four up by 8 to 14%. Another learned potential led DFT to a barrier over 0.1 eV lower in 2 of 27 (by 4 to 5%), and to such a deeper minimum in 1 of 28 (by 7% of its binding). Cells about twice as large moved 10 barriers by 0.05 eV on average (1.5% of their mean, but 45% of the smallest), and their binding energies by up to 7%, though the cases that depend most on the k-mesh weren't among them. In 4 cases VASP, on the same structures, differed by up to 0.02 eV in the barrier (at most 8%) and up to 0.13 eV in the binding energy (29% of that one).", "definitions": "A minimum counts if the guest has pulled none of the sheet's atoms from its place and lies within 3.4 Å of the defect's axis, or else only where no other was found. A landing is the lowest such one that an atom dropped from that side relaxed into, which can lie within the sheet, or at which the proposed paths stopped at over 2.3 Å from the middle on that side, if the way from there has the same top. A barrier is the path's top over that landing, so it leaves out the energy to get away again afterwards. The binding energy is the free atom's and the empty sheet's, less that of the deepest minimum that counts, which needn't lie on the path. A height is over the sheet's middle plane, as that lies about the atom. The solid metal is fcc Pb.", "empty_sheet": {"cell": "Te42Mo20", "unstrained_lattice_constant_A": 3.54, "faces_are_alike": true, "widest_straight_channel_radius_to_the_nuclei_A": 2.06, "cell_moment_muB": {"r²SCAN+rVV10": 4.0, "HSE06+rVV10": 4.0, "rev-vdW-DF2": 4.0, "RPBE": 4.0}, "highest_filled_and_lowest_empty_level_from_the_upper_vacuum_eV": {"r²SCAN+rVV10": [-4.87, -4.43], "HSE06+rVV10": [-5.09, -4.28]}, "about": "This is the lowest form that was found from starts near the plain cut. One whose atoms have hopped to other sites could be lower.", "largest_move_as_the_opening_relaxed_A": 0.32}, "free_atom_moment_muB": {"r²SCAN+rVV10": 2.0, "HSE06+rVV10": 2.0, "rev-vdW-DF2": 2.0, "RPBE": 2.0}, "outcome": "A trap lies on the path, out of which the atom has to climb about 1.7 eV in r²SCAN+rVV10, more than the barrier from above. In r²SCAN+rVV10 the opening holds the atom 2.1 eV more tightly than the perfect sheet does, so getting away costs more than passing.", "energies": {"barrier_from_above_eV": {"r²SCAN+rVV10": 1.02, "HSE06+rVV10": 0.63, "rev-vdW-DF2": 1.1, "RPBE": 1.3}, "binding_energy_eV": {"r²SCAN+rVV10": 3.27, "HSE06+rVV10": 3.84, "rev-vdW-DF2": 3.23, "RPBE": 2.3}, "top_over_the_free_atom_eV": {"r²SCAN+rVV10": -1.62, "HSE06+rVV10": -2.13, "rev-vdW-DF2": -1.63, "RPBE": -0.82}, "top_over_the_deepest_minimum_eV": {"r²SCAN+rVV10": 1.65, "HSE06+rVV10": 1.71, "rev-vdW-DF2": 1.6, "RPBE": 1.48}, "deepest_minimum_over_the_solid_metal_eV": {"r²SCAN+rVV10": -0.17}, "top_over_the_solid_metal_eV": {"r²SCAN+rVV10": 1.49}, "deepest_minimum_over_an_adatom_on_the_perfect_sheet_eV": {"r²SCAN+rVV10": -2.14, "HSE06+rVV10": -2.65, "rev-vdW-DF2": -2.09, "RPBE": -1.64}, "top_over_an_adatom_on_the_perfect_sheet_eV": {"r²SCAN+rVV10": -0.48, "HSE06+rVV10": -0.94, "rev-vdW-DF2": -0.49, "RPBE": -0.16}}, "agreement": {"barrier_from_above": "The 4 functionals span 0.67 eV (66% of r²SCAN+rVV10's value), and agree on the sign.", "binding_energy": "The 4 functionals span 1.54 eV (47% of r²SCAN+rVV10's value), and agree on the sign.", "top_over_the_free_atom": "The 4 functionals span 1.31 eV (81% of r²SCAN+rVV10's value), and agree on the sign."}, "landing_from_above": {"height_A": 3.6, "nearest_neighbours_A": {"Te": [2.91, 2.97, 2.97]}, "guest_hirshfeld_moment_muB": 0.01, "guest_bader_charge_e": 0.58, "largest_move_of_a_sheet_atom_A": 0.83, "cell_moment_muB": {"r²SCAN+rVV10": 0.0, "HSE06+rVV10": 0.0, "rev-vdW-DF2": 0.0, "RPBE": 0.0}, "highest_filled_and_lowest_empty_level_from_the_upper_vacuum_eV": {"r²SCAN+rVV10": [-4.59, -4.23], "HSE06+rVV10": [-4.81, -4.17]}}, "deepest_minimum": {"height_A": 0.0, "nearest_neighbours_A": {"Te": [2.98, 2.98, 2.98, 2.98, 2.98, 2.98]}, "guest_hirshfeld_moment_muB": 0.0, "guest_bader_charge_e": 0.67, "largest_move_of_a_sheet_atom_A": 0.55, "cell_moment_muB": {"r²SCAN+rVV10": 2.0, "HSE06+rVV10": 0.0, "rev-vdW-DF2": 2.0, "RPBE": 2.0}, "highest_filled_and_lowest_empty_level_from_the_upper_vacuum_eV": {"r²SCAN+rVV10": [-4.82, -4.48], "HSE06+rVV10": [-5.15, -4.46]}}, "top_of_the_path": {"height_A": 2.01, "nearest_neighbours_A": {"Te": [2.75, 2.75, 2.75]}, "guest_hirshfeld_moment_muB": 0.07, "guest_bader_charge_e": 0.53, "largest_move_of_a_sheet_atom_A": 1.11, "cell_moment_muB": {"r²SCAN+rVV10": 0.0, "HSE06+rVV10": 0.0, "rev-vdW-DF2": 2.0, "RPBE": 0.0}, "highest_filled_and_lowest_empty_level_from_the_upper_vacuum_eV": {"r²SCAN+rVV10": [-4.56, -4.14], "HSE06+rVV10": [-4.78, -4.1]}, "energy_of_bending_the_sheet_alone_eV": 1.96}, "path": {"about": "From above to below, in r²SCAN+rVV10, without the finer mesh. Energies count from the landing from above, and the images' include the smearing's entropy.", "steps": [{"minimum_eV": 0.0, "height_A": 3.6, "nearest_neighbours_A": {"Te": [2.91, 2.97, 2.97]}}, {"hop": "climbed", "top_eV": 0.11, "images_height_A": [3.6, 3.54, 3.41, 3.32, 3.31], "images_eV": [0.0, 0.04, 0.11, 0.08, 0.06], "images_cell_moment_muB": [0.0, 0.0, 0.0, 0.0, 0.0]}, {"minimum_eV": 0.06, "height_A": 3.31, "nearest_neighbours_A": {"Te": [2.89, 2.89, 2.9]}}, {"hop": "climbed", "top_eV": 1.0, "images_height_A": [3.31, 2.71, 2.01, 1.24, 0.64, 0.29, 0.0], "images_eV": [0.06, 0.53, 1.0, 0.41, -0.3, -0.64, -0.74], "images_cell_moment_muB": [0.0, 0.0, 0.0, 2.0, 2.0, 2.0, 2.0]}, {"minimum_eV": -0.74, "height_A": 0.0, "nearest_neighbours_A": {"Te": [2.98, 2.98, 2.98, 2.98, 2.98, 2.98]}}, {"hop": "a copy of another by symmetry", "top_eV": 1.0, "images_height_A": [-0.0, -0.29, -0.64, -1.24, -2.01, -2.71, -3.31], "images_eV": [-0.74, -0.64, -0.3, 0.41, 1.0, 0.53, 0.06], "images_cell_moment_muB": [2.0, 2.0, 2.0, 2.0, 0.0, 0.0, 0.0]}, {"minimum_eV": 0.06, "height_A": -3.31, "nearest_neighbours_A": {"Te": [2.89, 2.89, 2.9]}}, {"hop": "a copy of another by symmetry", "top_eV": 0.11, "images_height_A": [-3.31, -3.32, -3.41, -3.54, -3.6], "images_eV": [0.06, 0.08, 0.11, 0.04, 0.0], "images_cell_moment_muB": [0.0, 0.0, 0.0, 0.0, 0.0]}, {"minimum_eV": 0.0, "height_A": -3.6, "nearest_neighbours_A": {"Te": [2.91, 2.97, 2.97]}}], "crosses_this_far_from_the_axis_A": 0.0}, "structures": {"about": "Cartesian positions in Å, from r²SCAN+rVV10, of the guest and of 24 of the sheet's atoms about its way.", "cell": [[15.928, 3.065, 0.0], [-10.619, 12.261, 0.0], [0.0, 0.0, 18.0]], "empty": ["Te 1.80 -1.00 1.67", "Te 1.80 -1.00 -1.67", "Mo -1.86 3.22 0.00", "Te 0.00 1.91 1.51", "Te 0.00 1.90 -1.51", "Te -1.76 5.14 1.86", "Te -1.76 5.14 -1.86", "Mo 3.71 -0.03 0.00", "Mo 1.85 3.23 0.00", "Te 3.54 2.03 1.79", "Te 3.54 2.03 -1.79", "Te 1.76 5.15 1.86", "Te 1.76 5.15 -1.86", "Mo -1.83 -3.14 0.00", "Te 0.00 -4.06 1.80", "Te 0.00 -4.06 -1.80", "Mo -3.72 -0.03 0.00", "Te -1.80 -1.00 1.67", "Te -1.80 -1.00 -1.67", "Te -3.55 2.03 1.79", "Te -3.55 2.03 -1.79", "Mo 1.83 -3.14 0.00", "Te 3.58 -4.09 1.83", "Te 3.57 -4.09 -1.83"], "landing_from_above": ["Pb -0.20 -0.12 3.63", "Te 2.10 -1.24 2.14", "Te 1.58 -0.91 -1.42", "Mo -1.81 3.13 0.06", "Te -0.02 2.44 2.14", "Te 0.01 1.83 -1.41", "Te -1.82 5.18 1.83", "Te -1.76 5.11 -1.78", "Mo 3.61 0.03 0.17", "Mo 1.83 3.12 0.17", "Te 3.58 2.07 1.95", "Te 3.48 2.02 -1.68", "Te 1.81 5.23 1.87", "Te 1.76 5.05 -1.74", "Mo -1.82 -3.18 -0.16", "Te -0.07 -4.06 1.76", "Te 0.05 -4.07 -1.86", "Mo -3.66 0.01 -0.16", "Te -1.52 -0.88 1.15", "Te -2.00 -1.16 -2.09", "Te -3.55 1.97 1.75", "Te -3.49 2.08 -1.86", "Mo 1.81 -3.13 0.06", "Te 3.58 -4.17 1.82", "Te 3.54 -4.08 -1.79"], "deepest_minimum": ["Pb 0.00 0.00 0.00", "Te 2.04 -1.18 1.82", "Te 2.04 -1.18 -1.82", "Mo -1.83 3.27 0.00", "Te 0.00 2.36 1.82", "Te 0.00 2.36 -1.82", "Te -1.80 5.21 1.85", "Te -1.80 5.21 -1.85", "Mo 3.75 -0.05 0.00", "Mo 1.82 3.28 0.00", "Te 3.51 2.04 1.77", "Te 3.51 2.04 -1.77", "Te 1.80 5.23 1.84", "Te 1.80 5.23 -1.84", "Mo -1.91 -3.22 0.00", "Te 0.01 -4.06 1.77", "Te 0.01 -4.06 -1.77", "Mo -3.75 -0.06 0.00", "Te -2.04 -1.18 1.82", "Te -2.04 -1.18 -1.82", "Te -3.52 2.02 1.77", "Te -3.52 2.02 -1.77", "Mo 1.92 -3.22 0.00", "Te 3.63 -4.18 1.84", "Te 3.63 -4.17 -1.84"], "top_of_the_path": ["Pb 0.01 0.08 2.24", "Te 2.33 -1.39 2.05", "Te 1.72 -1.00 -1.50", "Mo -1.82 3.29 0.09", "Te -0.01 2.83 2.11", "Te -0.01 1.95 -1.37", "Te -1.85 5.34 1.84", "Te -1.77 5.13 -1.85", "Mo 3.72 -0.07 0.05", "Mo 1.80 3.30 0.09", "Te 3.53 2.05 1.80", "Te 3.44 2.02 -1.72", "Te 1.84 5.36 1.83", "Te 1.76 5.14 -1.85", "Mo -1.81 -3.22 0.07", "Te 0.02 -4.17 1.85", "Te 0.02 -4.05 -1.78", "Mo -3.72 -0.08 0.05", "Te -2.32 -1.38 2.04", "Te -1.73 -1.01 -1.51", "Te -3.55 2.02 1.80", "Te -3.45 2.00 -1.73", "Mo 1.83 -3.22 0.07", "Te 3.66 -4.25 1.79", "Te 3.53 -4.10 -1.83"]}, "run_times": ["relaxation with r²SCAN+rVV10 in our DFT code (3 atoms): 9 s on 8 vCPUs (AMD EPYC).", "starting structures, relaxed by the learned potential PET-MAD-S 1.6 (62 atoms): 40 s on 4 vCPUs (AMD EPYC).", "r²SCAN+rVV10 relaxations in our DFT code, with searches for lower electronic states, 26 runs (62 to 63 atoms): 270 to 2,329 s each on 16 vCPUs (AMD EPYC, AMD EPYC 9755, Intel Xeon).", "a search for resting places and paths, by the learned potential PET-MAD-S 1.6 (63 atoms): 233 s on 8 vCPUs (AMD EPYC).", "r²SCAN+rVV10 climbing elastic band in our DFT code, with a search for lower electronic states at its top, 2 runs (63 atoms): 1,184 to 2,069 s each on 16 vCPUs (Intel Xeon).", "single points in our DFT code, with searches for lower electronic states, by r²SCAN+rVV10, rev-vdW-DF2, RPBE, 5 runs (1 to 63 atoms): 247 to 2,451 s each on 16 vCPUs (AMD EPYC, Intel Xeon).", "HSE06+rVV10 single point in our DFT code, started from r²SCAN+rVV10's, with searches for lower electronic states, 3 runs (63 atoms): 93 to 144 s each on one H100.", "single points in our DFT code, with searches for lower electronic states, by r²SCAN+rVV10 (62 atoms): 514 s on 16 vCPUs (AMD EPYC).", "HSE06+rVV10 single point in our DFT code, started from r²SCAN+rVV10's, with searches for lower electronic states, 2 runs (1 to 62 atoms): 20 to 86 s each on one H200.", "r²SCAN+rVV10 relaxation of the solid metal in our DFT code (1 atoms): 16 s on 8 vCPUs (AMD EPYC)."]}